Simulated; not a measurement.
{"formula": "PtGeSb", "space_group": "P2_1/c", "property": "Bader charges", "method": {"name": "r²SCAN, with Bader's analysis of the density", "program": "our DFT code", "known_error": "In our tests on over 100 crystals, our DFT code's and VASP's mean charges of an element differed by 0.01 e in the median, and by about 0.3 e at most, in perchlorates, where our DFT code's match a calculation with all the electrons."}, "notes": ["A Bader charge is not an oxidation state: in a salt it's usually smaller, and in an alloy it also counts how the atoms share the space.", "Our own script averages the atoms' charges, and gives any maximum of the density on a bond between two like atoms of a non-metal or metalloid to those atoms.", "Electrons between the atoms, as in an electride, count as an atom's unless the density has a maximum there.", "The values leave out spin–orbit coupling."], "caution": "The crystal's structure or ground state is in some doubt; see the notes after the results.", "structure": {"cell": {"a": 6.504, "b": 6.457, "c": 6.553, "beta": 116.19}, "sites": [["Pt", "4e", 0.2209, 0.0081, 0.2124], ["Ge", "4e", 0.1541, 0.1395, 0.828], ["Sb", "4e", 0.3387, 0.6245, 0.14]], "relaxed_in": "r²SCAN", "starting_structure": "a calculated one from the Alexandria database"}, "values": {"mean_charges_e": {"Pt": -0.86, "Ge": 0.42, "Sb": 0.44}, "mean_basin_volumes_Å3": {"Pt": 21.6, "Ge": 17.1, "Sb": 23.1}}, "ground_state": {"method": "r²SCAN", "program": "our DFT code", "energy_above_hull_meV_per_atom": 0, "magnetic_order": "none"}, "notes_on_the_results": {"notes": ["The remaining notes are on the crystal's structure and ground state.", "The ground state's bands, in r²SCAN, touch or overlap only slightly, and that functional can close a real gap."]}, "run_times": {"this_property": ["Our DFT code, r²SCAN single point with Bader charges (12 atoms, 392 k-points): 20 s on 16 vCPUs (AMD EPYC)."]}}